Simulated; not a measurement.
{"formula": "Ba4Bi2O", "space_group": "I4mm", "property": "a calculation that gave no result", "of": {"calculation": "the electrons' response", "settings": {"functional": "hse06"}}, "method": {"name": "the electrons' response in HSE06, for the crystal as relaxed in r²SCAN+rVV10", "program": "dft"}, "notes": ["The remaining notes are on the crystal's structure and ground state.", "The ground state's two gaps alone don't show whether spin–orbit coupling has inverted the bands.", "Without spin–orbit coupling, the gap in r²SCAN+rVV10 of a compound of Pb, Bi or Po can be far wider than the real one, as it is in PbTe and Bi₂Te₃.", "With spin–orbit coupling a gap in r²SCAN+rVV10 is usually too narrow, unless the bands are inverted, so it needn't be nearer the real one than the gap without."], "structure": {"cell": {"a": 5.26, "c": 18.766}, "sites": [["Ba", "2a", 0, 0, 0], ["Ba", "2a", 0, 0, 0.3436], ["Ba", "4b", 0, 0.5, 0.1632], ["Bi", "2a", 0, 0, 0.5276], ["Bi", "2a", 0, 0, 0.8024], ["O", "2a", 0, 0, 0.144]], "relaxed_in": "r²SCAN+rVV10", "starting_structure": "a calculated one from the Materials Project"}, "ground_state": {"method": "r²SCAN+rVV10", "program": "dft", "energy_above_hull_meV_per_atom": 0, "magnetic_order": "none"}, "notes_on_the_results": {"notes": ["It was stopped before it finished."]}, "run_times": {"this_calculation": ["HSE06 single point (7 atoms, 32 k-points): 30 s on 16 vCPUs (AMD EPYC).", "HSE06 DFPT permittivity and Born charges with their ground state (7 atoms, 32 k-points): 12 min on 16 vCPUs (Intel Xeon).", "HSE06 DFPT permittivity and Born charges with their ground state, unfinished (7 atoms, 147 k-points): 5.0 h on 16 vCPUs (AMD EPYC).", "Together these used 83 vCPU-hours."]}}